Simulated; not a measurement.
{"formula": "Li3CuTe2", "space_group": "Ibam", "property": "band gap", "method": {"name": "HSE06, without phonons or spin–orbit coupling, but for the values that name the coupling", "program": "dft", "known_error": "In our tests on 80 compounds of Cu or Ag, HSE06 missed the measured gap by 0.35 eV on average, and was usually too narrow."}, "notes": ["The change that spin–orbit coupling makes to the gap is from HSE06 made self-consistent with it.", "Coordinates of k are in the reciprocal axes of the conventional cell."], "values": {"band_gap_eV": 2.65, "gap_type": "indirect", "valence_top_at": "Γ", "conduction_bottom_at": "zone-boundary point k = (0, 1, 0)", "least_direct_gap_eV": 2.85, "least_direct_gap_at": "Γ", "band_gap_with_spin_orbit_eV": 2.4, "least_direct_gap_with_spin_orbit_eV": 2.61}, "structure": {"cell": {"a": 6.605, "b": 13.517, "c": 5.588}, "sites": [["Li", "4a", 0, 0, 0.25], ["Li", "8j", 0.175, 0.3287, 0], ["Cu", "4b", 0.5, 0, 0.25], ["Te", "8j", 0.2453, 0.6217, 0]], "relaxed_in": "r²SCAN", "starting_structure": "a calculated one from the Alexandria database"}, "ground_state": {"method": "r²SCAN", "program": "dft", "energy_above_hull_meV_per_atom": 51, "band_gap_eV": 2.25, "band_gap_with_spin_orbit_eV": 2.09, "magnetic_order": "none"}, "run_times": {"this_property": ["HSE06 single point with band energies, 2 runs (12 atoms): 8 s (16 k-points, bands at 1 k-point) and 24 s (48 k-points, bands at 6 k-points) on 16 vCPUs (Intel Xeon).", "HSE06+SOC single point with band energies (12 atoms, 16 k-points, bands at 1 k-point): 22 s on 16 vCPUs (AMD EPYC).", "Together these used 14 vCPU-minutes."]}}